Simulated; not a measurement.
{"formula": "Rb3TlBr4", "space_group": "I4/mmm", "property": "electric field gradients and quadrupole couplings", "method": {"name": "r²SCAN+rVV10", "program": "dft", "known_error": "In our tests on 74 crystals, 83 quadrupole couplings of various elements lay typically 10% from the measured ones, and within 25% four times in five, though small ones can be far off."}, "notes": ["The gradients are for atoms at rest. Vzz is the tensor's principal value of largest size. A coupling is the size of eQVzz/h, for the isotope's tabulated quadrupole moment Q (Stone, IAEA, INDC(NDS)-0833, 2021). A site's number counts its element's sites in the structure's order.", "Spin–orbit coupling is left out, which can move the gradients at and beside Tl. In our tests it moved some heavy elements' by next to nothing, and Bi's in Bi₂Se₃ by over half.", "We haven't compared a gradient at Tl with measurement, so the known error doesn't cover it.", "The remaining notes are on the crystal's structure and ground state.", "Without spin–orbit coupling, the gap in r²SCAN+rVV10 of a halide of Tl or Pb is typically about 10% too narrow.", "With spin–orbit coupling a gap in r²SCAN+rVV10 is usually too narrow, so it needn't be nearer the real one than the gap without."], "values": {"sites": {"Rb1": {"Vzz_1e21_V_per_m2": 0.83, "asymmetry": 0.0, "isotope": "87Rb", "quadrupole_coupling_size_MHz": 2.68, "highest_NQR_line_MHz": 1.34}, "Rb2": {"Vzz_1e21_V_per_m2": 0.043, "asymmetry": 0.0, "isotope": "87Rb", "quadrupole_coupling_size_MHz": 0.14, "highest_NQR_line_MHz": 0.07}, "Tl": {"Vzz_1e21_V_per_m2": -1.99, "asymmetry": 0.0}, "Br1": {"Vzz_1e21_V_per_m2": 6.2, "asymmetry": 0.06, "Vzz_axis": "at right angles to c (towards a neighbouring Tl)", "isotope": "79Br", "quadrupole_coupling_size_MHz": 46.3, "highest_NQR_line_MHz": 23.2}, "Br2": {"Vzz_1e21_V_per_m2": 3.46, "asymmetry": 0.0, "Vzz_axis": "along c (along its bonds to Rb and Tl)", "isotope": "79Br", "quadrupole_coupling_size_MHz": 25.8, "highest_NQR_line_MHz": 12.9}}}, "structure": {"cell": {"a": 6.778, "c": 13.56}, "sites": [["Rb", "2a", 0, 0, 0], ["Rb", "4d", 0, 0.5, 0.25], ["Tl", "2b", 0, 0, 0.5], ["Br", "4c", 0, 0.5, 0], ["Br", "4e", 0, 0, 0.2543]], "relaxed_in": "r²SCAN+rVV10", "starting_structure": "a calculated one from the Alexandria database"}, "ground_state": {"method": "r²SCAN+rVV10", "program": "dft", "energy_above_hull_meV_per_atom": 11, "magnetic_order": "none"}, "notes_on_the_results": {"notes": ["By Löwdin's projections, Br1's p orbital along the axis of Vzz holds 1.81 electrons, and the two across it 1.92 each on average; Br2's p orbital along the axis of Vzz holds 1.86 electrons, and the two across it 1.93 each on average. These counts move charge from anions to cations, so they compare only between sites with like neighbours, and to about 0.03 electron. In our tests an imbalance of under 0.2 electron followed the gradient poorly."]}, "run_times": {"this_property": ["r²SCAN+rVV10 single point with electric field gradients (8 atoms, 147 k-points): 30 s on 4 vCPUs (Intel Xeon).", "r²SCAN+rVV10 single point (8 atoms, 147 k-points): 33 s on 4 vCPUs (Intel Xeon).", "Together these used 4.2 vCPU-minutes."]}}